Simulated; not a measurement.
{"formula": "Hf2ZrN", "space_group": "Pnna", "property": "electric field gradients and quadrupole couplings", "method": {"name": "r²SCAN", "program": "dft", "known_error": "In our tests on 74 crystals, 83 quadrupole couplings of various elements lay typically 10% from the measured ones, and within 25% four times in five, though small ones can be far off."}, "notes": ["The gradients are for atoms at rest. Vzz is the tensor's principal value of largest size. A coupling is the size of eQVzz/h, for the isotope's tabulated quadrupole moment Q (Stone, IAEA, INDC(NDS)-0833, 2021).", "Spin–orbit coupling is left out, which can move the gradients at and beside Hf. In our tests it moved some heavy elements' by next to nothing, and Bi's in Bi₂Se₃ by over half."], "caution": "Some of these results are doubtful; see the notes after them.", "structure": {"cell": {"a": 5.611, "b": 5.157, "c": 9.801}, "sites": [["Hf", "8e", 0.0766, 0.2465, 0.0786], ["Zr", "4d", 0.5959, 0.25, 0.25], ["N", "4c", 0.25, 0, 0.9209]], "relaxed_in": "r²SCAN", "starting_structure": "a calculated one from the Alexandria database"}, "values": {"sites": {"Hf": {"Vzz_1e21_V_per_m2": 16.3, "asymmetry": 0.16, "isotope": "177Hf", "quadrupole_coupling_size_MHz": 1332, "highest_NQR_line_MHz": 285}, "Zr": {"Vzz_1e21_V_per_m2": -8.98, "asymmetry": 0.6, "isotope": "91Zr", "quadrupole_coupling_size_MHz": 38.2, "highest_NQR_line_MHz": 10.8}, "N": {"Vzz_1e21_V_per_m2": -0.39, "asymmetry": 0.03, "Vzz_axis": "at 58° to its shortest bond (to Hf)", "isotope": "14N", "quadrupole_coupling_size_MHz": 0.194, "highest_NQR_line_MHz": 0.147}}}, "ground_state": {"method": "r²SCAN", "program": "dft", "energy_above_hull_meV_per_atom": 9, "magnetic_order": "none"}, "notes_on_the_results": {"notes": ["Among the atoms of N, Vzz lies along 2 different directions.", "By Löwdin's projections, N's p orbital along the axis of Vzz holds 1.42 electrons, and the two across it 1.40 each on average. These counts move charge from anions to cations, so they compare only between sites with like neighbours, and to about 0.03 electron. In our tests an imbalance of under 0.2 electron followed the gradient poorly.", "At Hf and Zr, a coarser mesh of k-points may change the gradient by up to a quarter, or by 0.04 × 10²¹ V/m² where it is small."]}, "run_times": {"this_property": ["r²SCAN single point with electric field gradients, 2 runs (16 atoms): 17 s (320 k-points) and 31 s (700 k-points) on 16 vCPUs (AMD EPYC).", "r²SCAN single point (16 atoms, 320 k-points): 25 s on 16 vCPUs (AMD EPYC).", "Together these used 19 vCPU-minutes."]}}